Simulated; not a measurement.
{"formula": "RaCeO3", "space_group": "Imma", "property": "electric field gradients and quadrupole couplings", "method": {"name": "r²SCAN", "program": "dft", "known_error": "In our tests on 74 crystals, 83 quadrupole couplings of various elements lay typically 10% from the measured ones, and within 25% four times in five, though small ones can be far off."}, "notes": ["The gradients are for atoms at rest. Vzz is the tensor's principal value of largest size. A coupling is the size of eQVzz/h, for the isotope's tabulated quadrupole moment Q (Stone, IAEA, INDC(NDS)-0833, 2021). A site's number counts its element's sites in the structure's order.", "Spin–orbit coupling is left out, which can move the gradients at and beside Ce. In our tests it moved some heavy elements' by next to nothing, and Bi's in Bi₂Se₃ by over half.", "We haven't compared a gradient at Ra with measurement, so the known error doesn't cover it.", "The remaining notes are on the crystal's structure and ground state.", "Nearly all the compounds of Ra from which the hull is built are copies of like elements' compounds, so a missing competing phase is likelier than usual.", "The gap in r²SCAN is typically 20 to 30% too narrow, by our tests.", "With spin–orbit coupling a gap in r²SCAN is usually too narrow, so it needn't be nearer the real one than the gap without."], "caution": "Some of these results are doubtful; see the notes after them.", "structure": {"cell": {"a": 6.295, "b": 8.888, "c": 6.346}, "sites": [["Ra", "4e", 0, 0.25, 0.4957], ["Ce", "4a", 0, 0, 0], ["O", "4e", 0, 0.25, 0.9398], ["O", "8g", 0.25, 0.0327, 0.25]], "relaxed_in": "r²SCAN", "starting_structure": "a guess, made by putting other elements into another crystal's structure, with its cell estimated from like compounds, by learned potentials and a fit to DFT's volumes"}, "values": {"sites": {"Ra": {"Vzz_1e21_V_per_m2": -10.3, "asymmetry": 0.66}, "Ce": {"Vzz_1e21_V_per_m2": -2.72, "asymmetry": 0.84}, "O1": {"Vzz_1e21_V_per_m2": 0.94, "asymmetry": 0.85, "Vzz_axis": "along a", "isotope": "17O", "quadrupole_coupling_size_MHz": 0.581, "highest_NQR_line_MHz": 0.157}, "O2": {"Vzz_1e21_V_per_m2": -1.06, "asymmetry": 0.22, "Vzz_axis": "towards a neighbouring Ce", "isotope": "17O", "quadrupole_coupling_size_MHz": 0.659, "highest_NQR_line_MHz": 0.196}}}, "ground_state": {"method": "r²SCAN", "program": "dft", "energy_above_hull_meV_per_atom": 0, "magnetic_order": "none"}, "notes_on_the_results": {"notes": ["By Löwdin's projections, O1's p orbital along the axis of Vzz holds 1.64 electrons, and the two across it 1.61 each on average; O2's p orbital along the axis of Vzz holds 1.58 electrons, and the two across it 1.65 each on average. These counts move charge from anions to cations, so they compare only between sites with like neighbours, and to about 0.03 electron. In our tests an imbalance of under 0.2 electron followed the gradient poorly.", "Where the asymmetry is near 1, Vzz's sign and axis say little."]}, "run_times": {"this_property": ["r²SCAN single point with electric field gradients (10 atoms, 6×6×6 k-mesh): 44 s on 4 vCPUs (Intel Xeon).", "r²SCAN single point (10 atoms, 6×6×6 k-mesh): 57 s on 4 vCPUs (Intel Xeon).", "Together these used 6.7 vCPU-minutes."]}}